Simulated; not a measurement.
{"formula": "Ga2GeO5", "space_group": "Pnnm", "property": "core-level binding energy in X-ray photoemission", "of": {"line": "Ga 2p3/2"}, "method": {"name": "HSE06 without the valence electrons' spin–orbit coupling, with a core electron taken out of one atom in a supercell of 64 atoms, and the valence electrons relaxed (ΔSCF)", "program": "dft", "known_error": "In our tests without moments, this calculation in HSE06 put 15 measured lines of elements past Ti too low by 0.4 to 2.8 eV, so only differences between one element's crystals should be set against measurements."}, "notes": ["The hole leaves the supercell charged. The DFT code adds 0.69 eV for its periodic images, with the electrons' permittivity of 3.3 that it gives in r²SCAN.", "Counted from the valence band's top, an energy tells as much of that top as of the atom's charge, and a spectrum that is counted from the Fermi level would lie higher.", "The sites of Ga are numbered as the structure lists them, and a value without a site is the mean over its atoms.", "The energies are the calculation's own, with no measured line to set their scale. In the supercell, the DFT code's search for a lower state of the electrons was off. Satellites, vibrations and surfaces are left out.", "The remaining notes are on the crystal's structure and ground state.", "The gap in r²SCAN is typically 20 to 30% too narrow, by our tests."], "structure": {"cell": {"a": 8.12, "b": 8.286, "c": 5.842}, "sites": [["Ga", "4e", 0, 0, 0.2437], ["Ga", "4g", 0.1304, 0.3601, 0], ["Ge", "4g", 0.2464, 0.7511, 0], ["O", "4g", 0.0741, 0.1367, 0], ["O", "4g", 0.1003, 0.5983, 0], ["O", "4g", 0.4309, 0.638, 0], ["O", "8h", 0.2289, 0.8732, 0.2439]], "relaxed_in": "r²SCAN", "starting_structure": "a calculated one from the Materials Cloud three-dimensional crystals database, as copied in the data set Massive Atomic Diversity"}, "values": {"binding_energy_from_the_valence_band_top_eV": 1111.93, "binding_energy_from_the_valence_band_top_by_site_eV": {"Ga1": 1111.96, "Ga2": 1111.9}, "counted_from": "the valence band's top"}, "ground_state": {"method": "r²SCAN", "program": "dft", "energy_above_hull_meV_per_atom": 14, "magnetic_order": "none"}, "notes_on_the_results": {"notes": ["The same calculation in plain r²SCAN gives a mean of 1118.19 eV. Part of that difference is the core's own, and alike in all of the element's crystals."]}, "run_times": {"this_property": ["HSE06 single point (32 atoms, 8 k-points): 51 s on 16 vCPUs (AMD EPYC).", "r²SCAN DFPT permittivity and Born charges with their ground state (32 atoms, 24 k-points, 96-point k-mesh for the field's response in a reduced basis): 7.3 min on 16 vCPUs (Intel Xeon).", "pydefect, image-charge correction: 1 s on 4 vCPUs (Intel Xeon).", "HSE06 ΔSCF core-level binding energy from a ground state and a spin-polarised core-hole run, 2 runs (64 atoms, 4 k-points): 9.1 to 9.3 min each on 16 vCPUs (AMD EPYC).", "r²SCAN single point (32 atoms, 8 k-points): 7 s on 4 vCPUs (AMD EPYC).", "r²SCAN ΔSCF core-level binding energy from a ground state and a spin-polarised core-hole run, 2 runs (64 atoms, 4 k-points): 31 to 43 s each on 16 vCPUs (AMD EPYC).", "Together these used 7.4 vCPU-hours."]}}